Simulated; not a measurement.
{"formula": "Mg2RhAg", "space_group": "P4/mmm", "property": "optical response and colour of a metal", "method": {"name": "r²SCAN", "program": "dft", "known_error": "In our tests on 21 metals, its reflectance near 633 nm missed the measured one by 4 percentage points in the median, but by 19 to 28 in copper, TiN and AuAl₂, and in an earlier test by 38 in VN."}, "notes": ["The spectrum is that of independent particles, without local fields or spin–orbit coupling. The free electrons' damping isn't calculated, but taken as 0.1 eV. The transitions between bands are smeared by 0.1 eV, and their lifetimes, which would smooth peaks and dips, are left out.", "A reflectance is a flat surface's at normal incidence, and the colour is that of its mirror reflection in daylight. They and ε are means over polarisations. The film is free-standing and has that mean ε, and the sunlight is AM1.5G. The sphere is far smaller than the wavelength, and a value for a range is a mean over photon energy. The dip is the lowest clear local minimum from 390 to 750 nm, and its place is only rough.", "r²SCAN puts the filled d bands of Ag too high, so any transitions from them begin too low, in a true metal by some tenths of an eV.", "The lowest plasmon is taken as the first energy at which ε₁ rises through zero with an ε₂ under 2, or under 5 if that zero is sharp. The strongest peak of energy loss can lie far higher. Over 8 eV ε₁ often grazes zero, so the plasmon can be many eV wide, and another zero could have counted. Its energy hasn't been tested against measurement."], "values": {"unscreened_plasma_energy_of_free_electrons_eV": 6.07, "least_unscreened_plasma_energy_over_polarisations_eV": 3.74, "polarisation_of_plasmon_and_onset": "across c", "lowest_plasmon_eV": 10.59, "interband_onset_eV": null, "reflectance_percent": {"450 nm": 47, "550 nm": 58, "633 nm": 65, "650 nm": 66}, "permittivity_at_633_nm": {"ε1": -6.6, "ε2": 13}, "dip_in_reflectance": {"wavelength_nm": 470, "reflectance_percent": 45}, "interband_ε2": {"0.5 eV": 36, "0.75 eV": 33, "1 eV": 22, "1.25 eV": 18, "1.5 eV": 16, "2 eV": 12, "3 eV": 13, "5 eV": 2.7}, "plasmonic_quality_−ε1/ε2_at_633_nm": 0.5, "colour_CIELAB": {"L*": 81, "a*": 4, "b*": 11, "C*": 11}, "sunlight_absorbed_by_an_opaque_piece_percent": 33, "daylight_through_a_10_nm_film_percent": 34, "width_of_hyperbolic_range_eV": 0.0, "absorption_of_a_small_sphere_in_water_um2_per_um3": {"400 to 700 nm": 22, "700 to 1350 nm": 4.2}, "mean_interband_ε2_from_800_to_2500_nm": 24}, "structure": {"cell": {"a": 4.466, "c": 3.225}, "sites": [["Mg", "2e", 0, 0.5, 0.5], ["Rh", "1a", 0, 0, 0], ["Ag", "1c", 0.5, 0.5, 0]], "relaxed_in": "r²SCAN", "starting_structure": "a calculated one from the Open Quantum Materials Database"}, "ground_state": {"method": "r²SCAN", "program": "dft", "energy_above_hull_meV_per_atom": 19, "magnetic_order": "none"}, "notes_on_the_results": {"notes": ["The free electrons' plasma energy is 6.07 eV (7.0 across c and 3.7 along c). The plasmon is given for light polarised across c, where the crystal conducts best. That polarisation's ε₁ first rises through zero at 2.63 eV, but with an ε₂ of 7.6 that is too damped to count as a plasmon. The lowest zero that is sharp, or has little loss, is the plasmon at 10.59 eV.", "Up to 8 eV, the mean ε₂ of the transitions between bands has a local peak of 3.5 at 5.9 eV. For light polarised across c, the ε₂ of the transitions between bands is already over 1 at 0.3 eV, the lowest energy that is looked at, so no onset is given. A clear window, in which it stays under 1 just above the plasmon, is looked for only where the plasmon lies under 5 eV.", "At 633 nm, by axis, ε is −10 + 8.4i across c and 1.1 + 22i along c. Depending on the polarisation, it reflects 71% across c and 55% along c, a contrast of 16 points.", "Between 0.5 and 5 eV, a small sphere of it in water absorbs with its most prominent peak at 4.80 eV, where its cross-section for each volume is 153 μm² per μm³ and ε is −2.7 + 2.9i for the polarisation that absorbs most. The sphere's plasmon needs ε₁ near −3.5 and a small ε₂.", "From 0.61 eV to 2.28 eV, ε₁ is negative for one polarisation and positive for another, and that is the widest of several such stretches. But to count as hyperbolic it has to be larger in size than ε₂ in both, and no such range is 0.05 eV wide. Within that stretch it comes nearest at 0.97 eV, where ε is −54 + 23i across c and 5.2 + 35i along c.", "The remaining notes are on the crystal's structure and ground state.", "The crystal lies 19 meV per atom above another structure of this formula, one from OQMD in space group P4/mmm too but with its atoms arranged differently."]}, "run_times": {"this_property": ["r²SCAN single point with independent-particle optics (4 atoms, 882 k-points, 441-point k-mesh for the optics, 55 bands, k·p interpolation between the k-points): 31 s on 4 vCPUs (AMD EPYC)."]}}